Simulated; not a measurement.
{"material": "amorphous Si₉₅Mg₅ oxynitride with 95% N", "family": "silicate glasses and oxynitrides", "design": {"base": "Si", "second": "Mg", "second_percent": 5, "third": null, "third_percent": 0, "fourth": null, "fourth_percent": 0, "nitrogen": 95}, "nominal_atomic_percent": {"Mg": 2.15, "N": 54.09, "O": 2.85, "Si": 40.91}, "method": "One cell of this glass, which learned potentials quenched from the melt and DFT then relaxed. One cell's values scatter about the glass's. Springs kept the hot anions from pairing. So fast a quench leaves more disorder than a real glass has, and the composition may really crystallise or unmix. VASP then calculated the cells in r²SCAN+rVV10 at one k-point, without spin. A cell counts as relaxed if no force is over 0.15 eV/Å. A learned potential proposes how the ions follow a strain or a field, and directions in which it slides are pinned. That can leave one cell's modulus a fifth too high. The moduli are Voigt's averages, an upper bound. Neighbours are counted within 1.32 times the cation's usual distance to its three nearest anions, and their means are over the cations. The mean bond length averages each kind of bond's median. The formation energy is from the elements' crystals and molecules, whose runs had their own cutoff and k-meshes, with no correction. The electrons' responses are plain r²SCAN's. The spectrum is of independent electrons on a finer mesh, with the empty bands raised by HSE06's shift. Tauc's line is fitted where α is 30,000 to 200,000 per cm, and no gap is given where it ends well below the cells' lowest transitions. The index is at 633 nm, from ε∞ in a finite field, with that spectrum's dispersion.", "check_against_measurements": {"summary": "Against measurements on dense films and bulk glasses of oxides and oxynitrides, this method's mean error, and its root-mean-square error in a change, were: density 1% low and 5% (45 cases); Young's modulus 18% low and 21% (29 cases); index 1% high and 3% (34 cases); dielectric constant κ 3% low and 37% (76 cases); Tauc gap 13% low and 23% (31 cases, and 1 with no value). Over amorphous materials of all sorts, they were 1% high and 2% for 50 bond lengths, and 1% high and 13% for 53 coordination numbers. No formation energy or thermal conductivity was compared.", "properties": {"density": {"bar": "met", "least_change_taken_as_resolved": "12%"}, "Young's modulus": {"bar": "missed, with an error in a change of 21% (23% among films), against a bar of 11% and 64% for predicting no change", "least_change_taken_as_resolved": "26%"}, "refractive index": {"bar": "missed, with an error in a change of 4.1% among films, against a bar of 3.5% and 19% for predicting no change", "least_change_taken_as_resolved": "7%"}, "dielectric constant κ": {"bar": "missed, with an error in a change of 37% (45% among films), against a bar of 15% and 90% for predicting no change", "least_change_taken_as_resolved": "45%"}, "Tauc gap": {"bar": "missed, with an error in a change of 23%, against a bar of 9% and 39% for predicting no change", "least_change_taken_as_resolved": "26%"}, "mean bond length": {"bar": "missed, with an error in a change of 2.7% among films, against a bar of 2% and 22% for predicting no change", "least_change_taken_as_resolved": "4%"}, "mean coordination number": {"bar": "missed, with an error in a change of 13% (15% among films), against a bar of 10% and 69% for predicting no change", "least_change_taken_as_resolved": "17%"}}}, "atoms_in_the_cell": {"Mg": 2, "N": 54, "O": 3, "Si": 41}, "density_g_per_cm3": 2.949, "youngs_modulus_gpa": 227.377, "mean_coordination": 4.0, "mean_bond_length_angstrom": 1.751, "formation_energy_ev_per_atom": -1.134, "bulk_modulus_gpa": 150.97, "shear_modulus_gpa": 91.025, "failures": [], "structure_from_the_learned_potential": {"cubic_cell_side_angstrom": 10.433, "positions_angstrom": {"Mg": [[1.295, 5.256, 1.77], [4.3, 6.191, 10.029]], "N": [[1.22, 0.803, 0.563], [4.078, 3.398, 6.545], [1.537, 3.467, 7.256], [6.836, 4.058, 6.987], [2.064, 3.439, 4.621], [2.988, 9.364, 4.604], [8.587, 8.288, 4.887], [3.476, 5.49, 8.373], [8.622, 4.152, 8.709], [4.166, 2.95, 2.918], [9.126, 3.415, 3.831], [4.421, 1.433, 0.673], [0.519, 5.789, 3.845], [3.521, 5.741, 3.796], [3.035, 10.278, 9.32], [5.341, 0.382, 3.213], [6.174, 7.436, 4.384], [1.542, 3.274, 1.956], [3.085, 7.673, 10.136], [0.514, 5.726, 8.666], [8.339, 0.609, 4.093], [8.737, 7.096, 9.851], [2.97, 0.862, 6.611], [9.08, 2.239, 6.388], [6.379, 5.888, 9.51], [6.514, 8.804, 9.703], [2.544, 0.943, 3.254], [4.859, 5.245, 1.437], [6.196, 1.774, 5.558], [0.151, 0.982, 8.449], [9.275, 2.367, 1.359], [5.66, 4.556, 4.426], [5.314, 9.618, 6.381], [9.74, 4.812, 6.213], [2.885, 8.365, 7.365], [8.951, 10.344, 0.071], [7.656, 0.465, 7.966], [1.429, 7.29, 1.939], [7.65, 4.883, 1.523], [10.074, 5.259, 0.767], [6.923, 2.138, 2.395], [0.32, 9.069, 3.728], [0.692, 8.745, 9.393], [4.699, 6.806, 6.239], [0.321, 0.919, 4.723], [3.339, 9.524, 1.699], [1.971, 5.912, 6.166], [8.926, 7.304, 2.435], [6.051, 3.493, 9.886], [0.514, 3.233, 9.863], [5.22, 1.265, 8.311], [7.268, 7.685, 7.271], [9.452, 9.845, 6.432], [2.927, 2.475, 8.944]], "O": [[9.877, 7.484, 7.35], [8.168, 5.701, 4.331], [6.881, 1.023, 0.012]], "Si": [[2.07, 5.265, 4.592], [3.255, 3.916, 7.972], [0.191, 7.483, 3.052], [0.748, 5.121, 7.077], [2.476, 2.627, 3.145], [9.425, 1.929, 4.7], [2.592, 8.104, 1.196], [8.266, 3.438, 2.312], [1.175, 2.387, 8.62], [7.84, 7.211, 3.862], [3.512, 9.621, 6.211], [7.181, 7.424, 9.086], [5.963, 7.993, 6.143], [5.676, 3.469, 5.819], [5.526, 1.894, 9.863], [4.577, 4.582, 2.977], [2.619, 2.589, 6.013], [7.478, 10.094, 9.503], [9.57, 4.948, 4.527], [9.476, 9.807, 4.697], [6.17, 0.647, 7.003], [0.579, 2.42, 0.924], [6.712, 1.089, 4.026], [8.808, 6.269, 1.045], [6.904, 4.418, 8.671], [3.249, 6.642, 7.106], [8.596, 3.775, 7.006], [10.044, 4.628, 9.66], [3.767, 10.149, 3.276], [9.261, 0.804, 7.328], [5.025, 6.158, 4.71], [8.732, 8.294, 6.574], [2.987, 0.393, 0.53], [1.46, 10.309, 4.086], [0.165, 10.35, 9.866], [8.215, 1.142, 1.049], [2.438, 8.712, 8.987], [6.231, 4.842, 0.585], [3.531, 1.059, 8.24], [5.152, 1.792, 2.191], [10.208, 7.299, 8.931]]}}, "structure_relaxed_by_dft": {"cubic_cell_side_angstrom": 10.412, "positions_angstrom": {"Mg": [[1.303, 5.252, 1.751], [4.287, 6.173, 10.008]], "N": [[1.214, 0.805, 0.58], [4.077, 3.392, 6.526], [1.542, 3.459, 7.248], [6.83, 4.051, 6.967], [2.051, 3.428, 4.611], [2.978, 9.337, 4.588], [8.544, 8.295, 4.876], [3.469, 5.478, 8.358], [8.611, 4.14, 8.696], [4.167, 2.936, 2.924], [9.097, 3.417, 3.83], [4.409, 1.425, 0.673], [0.508, 5.785, 3.835], [3.515, 5.722, 3.784], [3.019, 10.252, 9.304], [5.341, 0.364, 3.199], [6.15, 7.425, 4.358], [1.557, 3.285, 1.952], [3.052, 7.641, 10.104], [0.517, 5.715, 8.66], [8.324, 0.614, 4.081], [8.711, 7.075, 9.832], [2.948, 0.859, 6.596], [9.073, 2.233, 6.378], [6.361, 5.877, 9.483], [6.48, 8.784, 9.699], [2.545, 0.935, 3.232], [4.84, 5.237, 1.427], [6.184, 1.772, 5.542], [0.161, 0.978, 8.443], [9.262, 2.368, 1.362], [5.656, 4.551, 4.412], [5.301, 9.604, 6.355], [9.73, 4.798, 6.206], [2.875, 8.346, 7.345], [8.926, 10.325, 0.076], [7.645, 0.451, 7.947], [1.418, 7.273, 1.932], [7.626, 4.88, 1.517], [10.041, 5.232, 0.783], [6.915, 2.133, 2.375], [0.318, 9.044, 3.722], [0.681, 8.726, 9.378], [4.691, 6.795, 6.223], [0.325, 0.914, 4.705], [3.336, 9.487, 1.69], [1.968, 5.902, 6.149], [8.894, 7.297, 2.426], [6.033, 3.484, 9.854], [0.527, 3.231, 9.85], [5.21, 1.252, 8.286], [7.249, 7.674, 7.252], [9.465, 9.819, 6.426], [2.936, 2.468, 8.941]], "O": [[9.848, 7.458, 7.338], [8.15, 5.707, 4.339], [6.854, 1.019, 0.005]], "Si": [[2.06, 5.254, 4.576], [3.259, 3.901, 7.962], [0.183, 7.462, 3.046], [0.757, 5.114, 7.07], [2.478, 2.619, 3.138], [9.41, 1.929, 4.69], [2.589, 8.072, 1.193], [8.259, 3.443, 2.302], [1.182, 2.377, 8.615], [7.815, 7.209, 3.85], [3.495, 9.593, 6.192], [7.157, 7.414, 9.06], [5.951, 7.985, 6.118], [5.668, 3.469, 5.8], [5.5, 1.89, 9.834], [4.576, 4.566, 2.968], [2.612, 2.584, 6.0], [7.455, 10.07, 9.485], [9.548, 4.944, 4.525], [9.46, 9.795, 4.687], [6.162, 0.645, 6.979], [0.579, 2.427, 0.935], [6.698, 1.081, 4.016], [8.781, 6.257, 1.042], [6.895, 4.411, 8.649], [3.243, 6.626, 7.091], [8.585, 3.764, 6.993], [10.026, 4.614, 9.65], [3.766, 10.109, 3.261], [9.254, 0.8, 7.319], [5.011, 6.149, 4.698], [8.717, 8.282, 6.558], [2.975, 0.392, 0.535], [1.459, 10.28, 4.067], [0.166, 10.327, 9.862], [8.189, 1.154, 1.042], [2.42, 8.691, 8.961], [6.21, 4.834, 0.576], [3.521, 1.049, 8.225], [5.143, 1.783, 2.185], [10.183, 7.281, 8.919]]}}, "run_times": ["melt and quench on the learned potential PET-MAD-S 1.6 (with VASP's single points, to correct its pressure), 6 runs (99 to 100 atoms): 6,410 to 7,609 s each on 4 vCPUs (AMD EPYC).", "r²SCAN+rVV10 relaxation in VASP, 6 runs (99 to 100 atoms): 210 to 352 s each on 16 vCPUs (AMD EPYC, Intel Xeon).", "r²SCAN response to a field in VASP, 4 runs (100 atoms): 595 to 1,010 s each on 16 vCPUs (AMD EPYC, Intel Xeon).", "r²SCAN+rVV10 force constants in VASP, 4 runs (100 atoms): 359 to 501 s each on 16 vCPUs (AMD EPYC, Intel Xeon).", "r²SCAN+rVV10 elastic constants in VASP, 6 runs (99 to 100 atoms): 454 to 1,058 s each on 16 vCPUs (AMD EPYC, Intel Xeon).", "HSE06 levels in VASP, 4 runs (100 atoms): 85 to 123 s each on 16 vCPUs (AMD EPYC, Intel Xeon).", "r²SCAN optical spectrum in VASP, 4 runs (100 atoms): 371 to 705 s each on 16 vCPUs (AMD EPYC)."]}